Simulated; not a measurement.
{"material": "A free film of hexagonal (P-3m1) La2O3 with (11-20) faces, 8 layers of cations thick, at its crystal's own lattice, bare", "series": ["A free film of La2O3, about 1.5 nm thick, at its crystal's own lattice, bare. What changes is the phase and its face.", "A free film of hexagonal (P-3m1) La2O3 with (11-20) faces, at its crystal's own lattice, bare. What changes is the thickness.", "A free film of hexagonal (P-3m1) La2O3 with (11-20) faces, 8 layers of cations thick, at its crystal's own lattice, with both faces ended alike. What changes is the ending."], "method": "Plane-wave PAW DFT in VASP 6.6.1, with static nuclei and a 600 eV cutoff, on a neutral periodic film of La16O24 with 14 Å of vacuum and a dipole correction. It was cut from the crystal's r²SCAN+rVV10 structure (indexed on a cell of 3.927, 3.927 and 6.079 Å at 90.0°, 90.0° and 120.0°), with a face of 6.079 × 6.803 Å at 90.0°. Energies are on a 2×1 k-mesh that is shifted off Γ. Levels are on a 2×2 one with Γ, which can miss a band's edge, and so are HSE06's energies, as differences from r²SCAN+rVV10's. One-shot HSE06 is HSE06's energy and levels on r²SCAN+rVV10's orbitals, without self-consistency. There is no vibrational energy, substrate or electrode. The learned potential PET-MAD, with an electrostatic term of ours, relaxed 245 arrangements of a face on 1 cut between the layers of cations, with the inside held, and then 34 whole films. With its steps, r²SCAN+rVV10 relaxed 3 structures, and this is the lowest that keeps the phase. The others ended +0.02 and +0.04 eV from it. No larger cell was searched, and no other phase unless the film fell into it. Every atom was free, with no symmetry. The other functionals' values are single points on that structure and on its crystal's. By our own marks, a film keeps its phase if at most a twentieth of its middle layers' bonds break, as few are new, and as vectors they lie within 0.35 Å of the crystal's on average. A bond that moves by over 1.2 Å counts as broken.", "known_errors": ["r²SCAN+rVV10's bare surface energies, as means over Wulff shapes, against 17 measured on oxides, nearly all by calorimetry on powders: 28% off on average (our mark is 25%), and 7 are too large in size; the changes between them are 79% off (mark 50%), and 37 of 49 go the right way. This missed our marks. The measurements disagree too: monoclinic ZrO2 has 3.45 J/m² by its heat of solution (Radha et al., 2009), and 1.93 by that of adsorbing water (Drazin and Castro, 2015).", "r²SCAN+rVV10's shifts of the outer atoms, against 18 from diffraction on TiO2, Al2O3, MgO and ZnO: 64% off on average (our mark is 40%), and 12 are too large in size; 16 of 18 have the right sign. This missed our marks.", "The crystals' ionisation energies in HSE06, one-shot or self-consistent, against 9 from photoemission on oxides and GaN: 7% off on average (our mark is 10%), and 3 are too large in size; the changes between them are 71% off (mark 50%), and 24 of 27 go the right way. This missed our marks.", "A search with twice the effort, from another seed, found a lower form, by over 0.02 J/m², in 0 of 40 bare films that keep their phase. The largest gain was 0.00 J/m², or 0% of their mean surface energy.", "The records give the forms so found, but a film with no such start may have missed as much.", "In PBEsol, Quantum ESPRESSO's energies for each area differ from VASP's by 1.1% on average, in 82 of our bare films.", "On average over the 28 of our bare La2O3 films that had both, one-shot HSE06 differs from self-consistent HSE06 by 0.1% in the energy for each area, +0.13 eV (+2.4%) in the ionisation energy and +0.15 eV (+3.5%) in the gap."], "thickness_at_the_crystal's_density_nm": 1.57, "r²SCAN+rVV10_phase": "Of the 84 bonds that its middle has as cut, it has broken 0, and it has made 0 new. As vectors they lie 0.10 Å from the crystal's. The coordination there is 6.0. So it keeps its phase.", "energies": {"about": "The film's energy over that of its crystal, for the area of its two faces, so it's their mean.", "surface_energy_J_per_m2": {"r²SCAN+rVV10": 1.315, "r²SCAN": 1.126, "PBEsol": 1.072, "LDA": 1.22, "one-shot HSE06": 1.042, "HSE06": 1.042, "spread_as_percent_of_the_main_value": 21}, "the_compound's_usual_phase": "hexagonal (P-3m1)", "the_film's_energy_over_that_phase's_crystal_meV_per_cation": {"r²SCAN+rVV10": 424.3, "r²SCAN": 363.3, "PBEsol": 346.0, "LDA": 393.6, "one-shot HSE06": 336.2, "HSE06": 336.2}}, "r²SCAN+rVV10_stress": {"about": "The film's stress beyond its crystal's, as the mean of its two faces. It's positive where a face would shrink, and x is along the cell's first axis.", "surface_stress_N_per_m": {"xx": -0.29, "yy": 1.51, "xy": 1.06}}, "levels_eV": {"the_top's_vacuum_over_the_bottom's": {"r²SCAN+rVV10": 0.01, "r²SCAN": 0.01, "PBEsol": 0.01, "LDA": 0.01, "HSE06": 0.01}, "about_the_edges": "Against the vacuum beside each face. The film's own edges are its last filled and first empty levels, wherever in the film they lie. The crystal's edges are those of the bulk, placed by the mean potential at the middle layers' cations, so they leave out surface states and confinement.", "the_film's_own_edges": {"r²SCAN+rVV10": {"top": {"ionisation_energy": 4.09, "electron_affinity": 0.92}, "bottom": {"ionisation_energy": 4.08, "electron_affinity": 0.91}, "gap": 3.17}, "one-shot HSE06": {"top": {"ionisation_energy": 4.8, "electron_affinity": 0.86}, "bottom": {"ionisation_energy": 4.8, "electron_affinity": 0.85}, "gap": 3.95}, "HSE06": {"top": {"ionisation_energy": 4.66, "electron_affinity": 0.86}, "bottom": {"ionisation_energy": 4.65, "electron_affinity": 0.86}, "gap": 3.79}}, "the_crystal's_edges": {"r²SCAN+rVV10": {"top": {"ionisation_energy": 4.38, "electron_affinity": 0.16}, "bottom": {"ionisation_energy": 4.37, "electron_affinity": 0.16}, "gap": 4.22}, "one-shot HSE06": {"top": {"ionisation_energy": 5.09, "electron_affinity": -0.32}, "bottom": {"ionisation_energy": 5.08, "electron_affinity": -0.33}, "gap": 5.41}, "HSE06": {"top": {"ionisation_energy": 4.94, "electron_affinity": -0.4}, "bottom": {"ionisation_energy": 4.94, "electron_affinity": -0.41}, "gap": 5.35}}}, "r²SCAN+rVV10_structure": {"about": "Coordinations are Hoppe's effective ones, with their weighted bond lengths. An anion's charge is Bader's, with its hydrogens'. A face's anions are those down to 1.2 Å under its outer layer of cations.", "space_group_within_0.05_A": "Pc", "its_cut_leaves_two_like_faces": true, "the_crystal": {"coordination": 6.0, "bond_A": 2.45, "bader_charge_e": 2.08, "anions": ["2 O on 4 cations at 2.38 Å, -1.36 e", "1 O on 6 cations at 2.71 Å, -1.43 e"]}, "layers_of_cations_from_the_top": {"coordination": [4.1, 6.4, 6.1, 5.8, 5.8, 6.1, 6.4, 4.1], "bond_A": [2.33, 2.465, 2.455, 2.444, 2.445, 2.455, 2.465, 2.33], "bader_charge_e": [2.03, 2.08, 2.08, 2.08, 2.08, 2.08, 2.08, 2.03]}, "spacings_between_them_A": [1.86, 2.015, 1.952, 1.975, 1.951, 2.016, 1.858], "their_changes_from_the_crystal's_percent": [-5.3, 2.6, -0.6, 0.6, -0.6, 2.6, -5.4], "each_face's_anions_and_any_foreign_ones_inside": {"top": ["2 O on 3 cations at 2.36 Å, -1.37 e", "1 O on 4 cations at 2.50 Å, -1.40 e"], "bottom": ["2 O on 3 cations at 2.36 Å, -1.37 e", "1 O on 4 cations at 2.50 Å, -1.40 e"]}, "cell_A": [[6.079, 0.0, 0.0], [0.0, 6.803, 0.0], [0.0, 0.0, 28.2]], "fractional_positions": {"O": "0.8080 0.8719 0.7514; 0.3610 0.1296 0.7437; 0.9843 0.4778 0.7285; 0.3590 0.6794 0.6801; 0.6312 0.3297 0.6730; 0.0142 0.0049 0.6705; 0.9957 0.5065 0.6065; 0.6428 0.8344 0.6055; 0.3525 0.1672 0.6021; 0.9942 0.0022 0.5353; 0.3504 0.6698 0.5351; 0.6463 0.3383 0.5341; 0.6463 0.8382 0.4659; 0.3505 0.1698 0.4649; 0.9943 0.5020 0.4646; 0.3525 0.6669 0.3978; 0.6428 0.3341 0.3944; 0.9963 0.0063 0.3936; 0.0136 0.5053 0.3295; 0.6310 0.8300 0.3270; 0.3587 0.1796 0.3199; 0.9842 0.9778 0.2715; 0.3609 0.6295 0.2563; 0.8078 0.3718 0.2486", "La": "0.7370 0.1912 0.7426; 0.1811 0.8317 0.7407; 0.7498 0.6671 0.6760; 0.2377 0.3260 0.6754; 0.2452 0.8357 0.6055; 0.7509 0.1686 0.6030; 0.7533 0.6715 0.5356; 0.2435 0.3361 0.5344; 0.2435 0.8361 0.4655; 0.7534 0.1714 0.4644; 0.7508 0.6684 0.3970; 0.2451 0.3355 0.3945; 0.2375 0.8261 0.3246; 0.7494 0.1674 0.3239; 0.1810 0.3317 0.2593; 0.7370 0.6911 0.2575"}}, "run_times": ["a crystal's r²SCAN+rVV10 relaxation in VASP, with steps from PET-MAD (5 atoms): 461 s on 8 vCPUs (AMD EPYC).", "a search of the faces with the learned potential PET-MAD, 2 runs (40 atoms): 110 to 195 s each on 16 vCPUs (AMD EPYC).", "a film's r²SCAN+rVV10 relaxation in VASP, with steps from PET-MAD, 3 runs (40 atoms): 1,303 to 1,543 s each on 16 vCPUs (AMD EPYC).", "a film's single points in VASP, in r²SCAN+rVV10, r²SCAN, PBEsol and the LDA, with Bader's charges by critic2 (40 atoms): 938 s on 16 vCPUs (AMD EPYC).", "a film's one-shot HSE06 single point in VASP, after one in r²SCAN+rVV10 (40 atoms): 1,036 s on 16 vCPUs (AMD EPYC).", "a film's HSE06 single point in VASP, after one in r²SCAN+rVV10 (40 atoms): 8,019 s on 32 vCPUs (AMD EPYC).", "a crystal's single points in VASP, in r²SCAN+rVV10, r²SCAN, PBEsol and the LDA, with Bader's charges by critic2, 2 runs (5 atoms): 175 to 186 s each on 8 vCPUs (AMD EPYC).", "a crystal's one-shot HSE06 single point in VASP, after one in r²SCAN+rVV10, 2 runs (5 atoms): 112 to 155 s each on 8 vCPUs (AMD EPYC, Intel Xeon).", "a crystal's HSE06 single point in VASP, after one in r²SCAN+rVV10, 2 runs (5 atoms): 848 to 1,448 s each on 16 vCPUs (AMD EPYC)."]}